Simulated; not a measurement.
{"formula": "Mg3N2", "space_group": "Ia-3", "property": "point defect", "of": {"defect": "C on N's site", "site": ["N", "8a", 0, 0, 0]}, "method": {"name": "HSE06 supercell at one k-point, with the atoms held where r²SCAN left them after a search in PBEsol, and corrected for its size", "program": "VASP 6.6.1, with our DFT code for the band gap and the permittivities, and pydefect 0.10.1 for the correction", "known_error": "Only two deep acceptors' levels were checked, which were 0.06 and 0.13 eV deeper than measured."}, "notes": ["The remaining notes are on the crystal's structure and ground state.", "The gap in r²SCAN is typically 20 to 30% too narrow, by our tests."], "caution": "Some of these results are doubtful; see the notes after them.", "structure": {"cell": {"a": 9.932}, "sites": [["Mg", "48e", 0.0978, 0.139, 0.6323], ["N", "8a", 0, 0, 0], ["N", "24d", 0.2808, 0, 0.25]], "relaxed_in": "r²SCAN", "starting_structure": "a calculated one from the Materials Project"}, "values": {"host_band_gap_eV": 2.75, "stable_charges": [3, 1, 0, -1], "transition_levels": [{"charges": "+3/+1", "above_valence_band_eV": 0.1, "below_conduction_band_eV": 2.65}, {"charges": "+1/0", "above_valence_band_eV": 0.83, "below_conduction_band_eV": 1.92}, {"charges": "0/-1", "above_valence_band_eV": 1.62, "below_conduction_band_eV": 1.14}]}, "ground_state": {"method": "r²SCAN", "program": "our DFT code", "energy_above_hull_meV_per_atom": 0, "magnetic_order": "none"}, "notes_on_the_results": {"notes": ["Charges from +3 to −1 were calculated, in a supercell of 80 atoms whose images lie 9.9 Å apart. There, at one mean-value k-point, away from Γ, VASP relaxed 17 defect structures with PBEsol, and then, with r²SCAN, the best at each charge that the defect held. A relaxation stops, often at its first step in the second functional, once it is predicted to gain under 4 meV more in the first or 8 meV in the second, and that gain is counted. One that runs out of steps may have up to 50 meV left. The size correction (after Kumagai and Oba) uses a static permittivity of 9.7. Of two sites it is on the one that is lowest at a charge of −1, by 0.08 eV in PBEsol. Its other charges were started only there, and on another site its levels may differ.", "VASP then ran HSE06 on five of the defect's structures and on the perfect cell, with the atoms held. Those are the states that were stable in r²SCAN or might become so, and the hybrid hasn't tested any other charge. The valence-band top is the perfect cell's highest level, moved by r²SCAN's step from its k-point to the true top, and the gap of 2.8 eV is HSE06's by our DFT code.", "As the Fermi level rises through the gap, the defect's charge goes from +3 to +1, then 0, then −1. (+3/+1) lies 0.10 eV above the valence-band top and 2.65 eV below the conduction-band bottom. It takes more than one electron at once (negative U), and there the charge +2 lies 0.13 eV higher. (+1/0) lies 0.83 eV above the valence-band top and 1.92 eV below the conduction-band bottom. (0/−1) lies 1.62 eV above the valence-band top and 1.14 eV below the conduction-band bottom.", "Counting from the valence-band top, the study from r²SCAN's energies, in the same gap, has (+2/+1) at 0.25 eV; (+1/0) at 1.00 eV; (0/−1) at 1.78 eV.", "At a charge of −1, it has 6 Mg at 2.14 Å, where N had 6 Mg at 2.14 Å. At a charge of 0, with one unpaired electron and 57% of the atoms' spin on one C, it has 6 Mg at 2.20 Å, where N had 6 Mg at 2.14 Å. At a charge of +1, with two unpaired electrons and 54% of the atoms' spin on one C, it has 6 Mg at 2.25 Å, where N had 6 Mg at 2.14 Å. At a charge of +3, with two unpaired electrons and 56% of the atoms' spin on one C and one N, it has 1 N at 1.31 Å and 2 Mg at 2.10 to 2.15 Å, where N had 6 Mg at 2.14 Å, and lies 2.3 Å off the site, and one Mg atom has moved 0.8 Å away from the defect's site.", "At a charge of +3, HSE06 leaves a force of 1.2 eV/Å, net of any in the perfect cell, on an atom, so that state might gain up to some tenths of an eV by relaxing.", "That near the valence-band top, and at so high a charge, (+3/+1) may not lie in the gap at all, given the error of the correction for the cell's size.", "Each charge's spin was chosen in PBEsol, at a k-point that splits degenerate levels, so a higher one may be the true one. At a charge of +3 it has moved so far that it is really an interstitial beside a vacancy. Only the nearest neighbours are listed, so longer bonds may be left out.", "HSE06 often makes so wide a gap too narrow, by a few tenths of an eV or, in the widest, by over 2 eV, so levels may lie further from one edge or both than is given, and one just inside the true gap may be missed."]}, "run_times": {"this_property": ["Our DFT code, r²SCAN single point (40 atoms, 3×3×3 k-mesh): 6 s on 4 vCPUs (Intel Xeon).", "Our DFT code, HSE06 single point with band energies (40 atoms, 3×3×3 k-mesh, bands at 1 k-point): 51 s on 16 vCPUs (AMD EPYC).", "Our DFT code, r²SCAN single point with band energies (40 atoms, 32 k-points, bands at 4 k-points): 11 s on 4 vCPUs (Intel Xeon).", "Our DFT code, r²SCAN DFPT Γ-point phonons, permittivity and Born charges with their ground state (40 atoms, 32 k-points, 32-point k-mesh for the density and further k-points of its own for the field's response): 98 s on 16 vCPUs (AMD EPYC).", "pydefect, finite-size charge corrections, 23 runs: 2 to 3 s each on 4 vCPUs, summing to 49 s.", "Its runs, timed or not, include those on the perfect crystal, and the semilocal search for the defect's structures."]}}